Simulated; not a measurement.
{"formula": "Al2AmS4", "space_group": "Cccm", "property": "refractive index and optical absorption", "method": {"name": "r²SCAN by independent particles, moved to HSE06's gap, without excitons, local fields, phonons or spin–orbit coupling", "program": "dft", "known_error": "In our test on PbTe, whose gap spin–orbit coupling nearly closes, this method falsely made it a solar cell of 28% efficiency."}, "notes": ["The onsets share the error of HSE06's gap. We have no test on such magnets, and in our tests on four magnetic dioxides of actinides HSE06 missed the measured gap by 0.3 eV on average.", "The remaining notes are on the crystal's structure and ground state.", "Nearly all the compounds of Am from which the hull is built are copies of like elements' compounds, so a missing competing phase is likelier than usual.", "A partly filled 5f shell has several states in r²SCAN, and a calculation can end in one that is up to 0.1 eV per atom above the lowest, with another gap and another ranking of the magnetic orders. In our tests against measurement, r²SCAN bound trivalent americium too weakly, by about 0.8 eV for each Am atom, and tetravalent by 0.4. So it can make americium divalent where it really isn't.", "The ground state's moments on americium are the spins alone, without the orbital moments that spin–orbit coupling brings. In trivalent americium, the usual kind, the orbital moment cancels the spin, so americium may really have no moment.", "r²SCAN puts the filled 5f levels of americium too high and the empty ones too low, so the real gap may be much wider than r²SCAN's.", "With spin–orbit coupling a gap in r²SCAN is usually too narrow, so it needn't be nearer the real one than the gap without.", "r²SCAN can choose the wrong magnetic order, or give one to a crystal that really has none."], "caution": "Some of these results are doubtful; see the notes after them.", "values": {"refractive_index_at_long_wavelengths": 2.23, "electronic_permittivity": 4.96, "refractive_index_at_589_nm": 2.35, "refractive_index_at_589_nm_by_polarisation": {"along a": 2.35, "along b": 2.36, "along c": 2.34}, "birefringence_at_long_wavelengths": 0.012, "birefringence_at_589_nm": 0.023, "abbe_number": null, "onset_of_direct_absorption_at_1_per_μm_eV": 2.44, "onset_above_band_gap_eV": 0.17, "onset_of_direct_absorption_at_10_per_μm_eV": 3.14, "direct_absorption_at_589_nm_per_μm": 0, "efficiency_of_an_ideal_solar_cell_0.5_μm_thick_by_direct_absorption_percent": 12.5}, "structure": {"cell": {"a": 5.946, "b": 10.348, "c": 10.392}, "sites": [["Al", "8l", 0.0011, 0.2609, 0], ["Am", "4a", 0, 0, 0.25], ["S", "8k", 0.25, 0.25, 0.1644], ["S", "8l", 0.2335, 0.914, 0]], "relaxed_in": "r²SCAN", "starting_structure": "a guess, made by putting other elements into another crystal's structure, with its cell estimated from like compounds, by learned potentials and a fit to DFT's volumes"}, "ground_state": {"method": "r²SCAN", "program": "dft", "energy_above_hull_meV_per_atom": 0, "magnetic_order": "ferromagnetic"}, "notes_on_the_results": {"notes": ["Spin–orbit coupling takes much of r²SCAN's gap, so this spectrum, which lacks it, may be far from the real one.", "Every transition is moved up by 1.24 eV, which makes the least direct gap 2.30 eV, as in HSE06. The band gap in HSE06 is 2.27 eV, and without phonons nothing is absorbed between the two.", "The transition across r²SCAN's least direct gap, at Γ, is forbidden or nearly so: its Kane energy 2|p|²/m is under 0.01 eV. No transition at that point up to 3.0 eV higher has a mean Kane energy of 1 eV.", "Some polarisation reaches 1 per μm at 2.38 eV, and at 2.50 eV all of them do, a spread of 0.13 eV. By axis, it is first reached at 2.38 eV along a, 2.42 eV along b and 2.50 eV along c.", "Up to 9 eV, the mean ε₂, smoothed by 0.1 eV, has peaks of 1.9 at 3.7 eV and 12 at 7.7 eV.", "The mean index rises by 0.1351 from 656 to 486 nm, for an Abbe number of 10.0, which doesn't count, since the crystal absorbs at or near those wavelengths.", "Sunlight (AM1.5G) offers 9.5 mA/cm² above the band gap of 2.27 eV, of which a film 500 nm thick on a mirror, with no reflection at its front, absorbs 6.9. With only the radiative loss of a perfect absorber with that gap, a film's efficiency would be 12.5%. That is as uncertain as the absorption near the edge.", "The shift exceeds the gap that it corrects, so the strength of the absorption near the edge is uncertain. Where that absorption is strong, the index is uncertain too, even at long wavelengths. In a magnet one shift for all transitions is crude, and those within an ion's own shell, which colour many such crystals, are missing. If p, d or f levels of Am form a band edge, spin–orbit coupling mixes them, which can brighten a weak or forbidden transition, though not one that parity forbids, and can shrink the spread between polarisations. r²SCAN misplaces the f levels of Am, so the transitions from or to them are unreliable.", "Spin–orbit coupling, which is left out, narrows the band gap by an estimated 0.59 eV, and may move the onsets by as much. The absorption at 589 nm could then be much stronger. A solar cell's efficiency could be far from this one."]}, "run_times": {"this_property": ["HSE06 single point with band energies (14 atoms, 24 k-points, bands at 4 k-points, spin-polarised): 2.9 min on 16 vCPUs (Intel Xeon).", "PBEsol+U single point (14 atoms, 12 k-points, spin-polarised): 20 s on 4 vCPUs (Intel Xeon).", "HSE06 single point (14 atoms, 24 k-points, spin-polarised): 1.7 min on 16 vCPUs (Intel Xeon).", "r²SCAN single point with independent-particle optics, 2 runs (14 atoms, 192 k-points, spin-polarised): 46 s (1 k-point for the optics, 45 empty bands) and 8.9 min (84 empty bands, k·p interpolation between the k-points) on 16 vCPUs (Intel Xeon).", "Together these used 3.8 vCPU-hours."]}}